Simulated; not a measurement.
{"material": "amorphous La₄₁Zr₃₀Ta₂₉ oxide", "nominal_atomic_percent": {"La": 13.95, "O": 65.99, "Ta": 9.86, "Zr": 10.2}, "how_its_cells_were_made": "The learned potential PET-MAD-S 1.6 cooled 6 melts of about 100 atoms (starting temperature 4400 to 4500 K) at 96 to 99 K/ps, with its pressure corrected to DFT's, to 45% of their starting temperature, and then to 300 K in a few ps. VASP, in r²SCAN+rVV10 without spin, then relaxed each glass's atoms and volume at 0 K. Springs kept the hot anions from pairing. So fast a quench leaves more disorder than a real glass has, and the composition may really crystallise or unmix.", "cells": 6, "density": {"method": "The volume that VASP's r²SCAN+rVV10 gave after the learned potential's quench.", "known_error": "It was 4% from the measured density (root mean square) in 45 oxide glasses and dense films.", "g_per_cm3": 6.74}, "thermal_conductivity": {"method": "Calculated by the harmonic theory of Allen and Feldman, in r²SCAN+rVV10 without spin, by our plane-wave PAW DFT code. That relaxed each cell's atoms again at its volume, to 0.003 eV/Å, and found its force constants by perturbation theory, at 500 eV and Γ. They were interpolated to 4×4×4 wavevectors, with the long-ranged forces of the Born charges. A mode's diffusivity sums its couplings to the others by the heat flux, and we gave that sum's delta function a Gaussian's standard deviation of 0.98 to 1 meV, which is four spacings of the lower half of the modes. The modes have Bose–Einstein statistics, and the structure is frozen at every temperature. Anharmonicity, the long free paths of sound waves, any electrons' heat and a film's interfaces are left out.", "known_error": "It usually reads low, and it failed its check on films. For about 55 bulk oxide glasses at room temperature, it gave a median 0.8 of the measured value, and 0.65 to 1.1 for eight in ten. About a quarter of those were measured as diffusivities, which we multiplied by our own heat capacities. For 19 oxide and nitride films the median was 0.8 too, but that range was 0.5 to 1.6, and it predicted the changes between one laboratory's films no better than assuming none. In–Zn and In–Ga–Zn oxides read 0.45 to 0.75, and no oxide of Hf or Zr could be checked. Other temperatures are nearly unchecked, and the cold values can be much lower still, as Si₃N₄'s was at 100 K.", "numerical_tests": "In tests on three to fourteen oxide cells each, other k-points, a higher cutoff or HSE06 moved the value at 300 K by under 2%. Twice the atoms moved Al₂O₃'s by 2%, and SiO₂'s by −1 ± 8%. VASP's force constants, with our own sum, agreed within 3% in two cells.", "cautions": ["Some of these results are doubtful; see the notes after them."], "at_300_k_w_per_m_k": 0.763, "its_standard_error_over_the_cells": 0.02, "by_cell_at_300_k_w_per_m_k": {"1": 0.801, "2": 0.745, "3": 0.83, "4": 0.68, "5": 0.745, "6": 0.775}, "thermal_diffusivity_at_300_k_mm2_per_s": 0.332, "by_temperature_w_per_m_k": {"100 K": 0.398, "150 K": 0.539, "200 K": 0.641, "250 K": 0.713, "300 K": 0.763, "400 K": 0.824, "500 K": 0.858, "600 K": 0.878}, "notes_on_the_results": {"cautions": ["In cells 2 and 5, some interpolated modes away from Γ are imaginary, and are left out.", "In cell 5, halving or doubling the Gaussian changes the value at 100 K by 10%."]}}, "minimum_thermal_conductivity": {"method": "Cahill and Pohl's formula, for comparison, with the speeds of sound from Voigt's averages of VASP's r²SCAN+rVV10 elastic constants. For those a learned potential proposed how the ions follow a strain.", "known_error": "For about 75 oxides and nitrides, the value at 300 K was a median 1.0 times the measured one, and 0.7 to 1.6 for eight in ten. Such cells' Young's moduli average about a fifth under the measured ones, so the speeds are probably a tenth low.", "longitudinal_and_transverse_speeds_km_per_s": [4.74, 2.43], "at_300_k_w_per_m_k": 0.84, "at_high_temperature_w_per_m_k": 0.92}, "thermodynamics": {"method": "Our harmonic sums over the same r²SCAN+rVV10 modes of our DFT code, at constant volume.", "known_error": "They weren't checked against measurements. They leave out anharmonicity, expansion, the glass transition and the configurational entropy.", "heat_capacity_j_per_g_k": {"100 K": 0.152, "150 K": 0.223, "200 K": 0.275, "250 K": 0.314, "300 K": 0.341, "400 K": 0.375, "500 K": 0.395, "600 K": 0.406}, "vibrational_entropy_at_300_k_j_per_k_and_mole_of_atoms": 21.8, "zero_point_energy_mev_per_atom": 63.1}, "vibrations": {"method": "Our sums over the same harmonic r²SCAN+rVV10 modes and Allen–Feldman diffusivities of our DFT code, with the cells pooled. A participation ratio is 1 where all atoms share a mode's energy equally.", "known_error": "They weren't checked against measurements. In four cells of various glasses, VASP's wavenumbers agreed within about 5 cm⁻¹ (root mean square). So small a cell describes the lowest band poorly, and overstates a localised mode's participation ratio.", "columns": ["per cent of the modes", "their mean diffusivity in mm²/s", "per cent of the conductivity at 300 K", "their mean participation ratio at Γ", "per cent of the infrared intensity at Γ, by the Born charges of every cell"], "by_wavenumber_per_cm": {"0 to 50": [2.3, 0.775, 6.9, 0.19, 0.3], "50 to 100": [9.2, 0.467, 16.4, 0.24, 1.3], "100 to 150": [10.6, 0.388, 15.4, 0.29, 2.9], "150 to 200": [9.7, 0.309, 10.9, 0.37, 5.5], "200 to 250": [8.8, 0.264, 8.1, 0.4, 7.5], "250 to 300": [8.3, 0.263, 7.3, 0.37, 11.4], "300 to 350": [8.0, 0.293, 7.4, 0.37, 16.3], "350 to 400": [7.4, 0.308, 6.8, 0.35, 11.8], "400 to 450": [6.6, 0.298, 5.5, 0.33, 9.2], "450 to 500": [5.7, 0.288, 4.2, 0.29, 8.3], "500 to 550": [5.3, 0.274, 3.4, 0.27, 7.4], "550 to 600": [4.8, 0.287, 3.0, 0.26, 6.6], "600 to 650": [3.8, 0.273, 2.0, 0.24, 4.6], "650 to 700": [2.9, 0.267, 1.3, 0.22, 2.8], "700 to 750": [2.4, 0.246, 0.9, 0.16, 2.0], "750 to 800": [2.0, 0.126, 0.3, 0.13, 1.0], "800 to 850": [1.4, 0.06, 0.1, 0.09, 0.6], "850 to 900": [0.7, 0.023, 0.0, 0.05, 0.4], "900 to 950": [0.1, 0.023, 0.0, 0.02, 0.1]}}, "dielectric_response": {"method": "Perturbation theory in r²SCAN+rVV10 by our DFT code, on a shifted 2×2×2 mesh, with the ions' part from the harmonic modes at Γ. One soft mode can dominate that part in a cell, so these are medians over every cell.", "known_error": "These weren't themselves checked against measurements. In 356 oxide cells both constants were a median 2% above those of a method in VASP, whose static constant erred by about 25% against measured oxides. That one was 1.6 to 1.8 times too high for five of nine films with much La or Zr, and only 0.4 to 0.6 of the four highest measured constants, those of Nb₂O₅, SrTa₂O₆, LaLuO₃ and a bismuth borate.", "electronic_dielectric_constant": 4.38, "static_dielectric_constant": 24.3, "mean_born_charges_e": {"La": 4.31, "O": -2.56, "Ta": 5.75, "Zr": 5.04}}, "run_times": ["r²SCAN+rVV10 relaxation, perturbation theory with a field and Allen–Feldman sums in our DFT code, 6 runs (100 to 103 atoms): 652 to 1,175 s each on 16 vCPUs (AMD EPYC)."]}